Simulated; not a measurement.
{"subject": "Diffusion of one Sb adatom on monolayer 1T-PtSe₂", "series": ["Adatoms on monolayer 1T-PtSe₂, in which the adatom changes", "Sb adatoms on free-standing monolayers, in which the monolayer changes"], "substrate": "The cell has Pt₁₆Se₃₂ and one adatom, in 14.74 × 14.74 Å at 60°, and is 18.2 Å high. The sheet is free-standing, with no atom held, and its unstrained r²SCAN+rVV10 lattice constant is 3.684 Å. The clean slab was relaxed in each semilocal method, also from one random shake, which found nothing lower by over 0.02 eV.", "method": {"r²SCAN+rVV10": "Plane-wave PAW in the DFT code, with a cutoff of 570 eV (the middle of a smooth one), 2 × 2 k-points centred on Γ, Gaussian smearing of 0.01 eV extrapolated to zero, and a dipole correction. Spin is collinear, with a free moment. Each site and saddle is converged to 0.03 eV/Å on DFT's own forces, and each saddle's DFT curvature along its path is negative or nearly zero, unless a doubt says otherwise. Forces had an SCF tolerance of 1e-6 eV an atom, which is looser than the default. Each energy had the default, and the program's search for lower electronic states.", "rev-vdW-DF2": "Converged in the same way at its own lattice constant (+0.9%), with a cutoff of 420 eV. Its points began at r²SCAN+rVV10's, and it had no search of its own for other sites or paths.", "PBEsol": "Converged in the same way at its own lattice constant (+0.4%), with a cutoff of 420 eV. Its points began at r²SCAN+rVV10's, and it had no search of its own for other sites or paths.", "HSE06+D3(BJ)": "Single points on r²SCAN+rVV10's structures, at 420 eV, with the search for lower electronic states. D3 has its published weights, under which its coefficients can jump along a path, so the barriers are HSE06's without it. Only each route's highest saddle was repeated.", "search": "The learned potential PET-MAD-S v1.6.0 and then PET-OMat-S v1.0.0, corrected to this case's 26 r²SCAN+rVV10 points, proposed the structures. From 8 unlike places it found 3 sites and traced 5 paths between sites. Exchange with the surface's atoms isn't covered. Every energy here is DFT's, but which sites a saddle joins, and the stability of each point in other directions, rest on that corrected potential.", "left_out": "The energies have no zero-point or thermal part, and no spin–orbit coupling. The cell is neutral, and the surface has no defects but those named."}, "known_errors": ["Against 87 measured barriers on flat faces, mostly of metals, r²SCAN+rVV10's median error is 26% (0.08 eV), more often too high than too low, which misses our mark of 20%. Between cases that share an adatom or a substrate and differ by over 0.1 eV, it has the right order in 169 of 186 pairs, with a mean error of 47% of the mean difference. The measurements have errors too, and those of different laboratories sometimes differ severalfold. Only 9 of them aren't on metals (Ge(001), Si(001), TiO2(110), graphene), and there the median error is 31% (0.09 eV), or 26% in PBEsol.", "Against 26 measured adsorption energies of metal atoms, nearly all on metals, r²SCAN+rVV10's median error is 26% (0.53 eV; always guessing the measured median gives 15%), and it binds too strongly in 21. That misses our mark of 10%.", "A harder search from other starts, begun on another potential, was made for 10 random cases of this sort. It changed 1 of 8 barriers by over 0.03 eV (+0.03 eV), and 1 more had a value in only one of the searches. Rearranged structures are only met by chance, and it met one over 0.1 eV below the usual search's lowest in none of those cases. In one its lowest site was 0.4 eV (15%) higher.", "In 5 random cases on sheets, a wider cell changed barriers by a mean of 0.01 eV (2% of their mean size) and at most 0.02 eV, and adsorption energies by a mean of 0.03 eV (1% of their mean size) and at most 0.08 eV. In 1 case the larger cell gave no barrier."], "meanings": "An adsorption energy is from the clean slab and the free atom, and is negative where the atom binds. A barrier for hopping is the highest saddle on the lowest route that was found from the adatom's lowest site to a copy of it, less that site's energy. A structure counts as rearranged, and not as a site, if an atom of the slab has left its place, or if the adatom lies over 2 Å below where it would touch the slab from above (by covalent radii).", "doubts": ["Some of these results are doubtful; see the notes after them."], "energies_eV": {"barrier for hopping, in the easiest direction": {"r²SCAN+rVV10": 0.747, "rev-vdW-DF2": 0.603, "PBEsol": 0.64, "HSE06": 0.899}, "adsorption energy": {"r²SCAN+rVV10": -1.068, "rev-vdW-DF2": -1.346, "PBEsol": -1.512, "HSE06+D3(BJ)": -1.4}}, "agreement_between_methods": ["The barrier for hopping spans 0.296 eV among these 4 methods, or 41% of their mean size.", "The adsorption energy spans 0.444 eV among these 4 methods, or 33% of their mean size.", "They agree on the sign of each energy that more than one of them gives."], "rates_per_second": {"about": "At 25, 100, 250 and 400 °C, for crossing one copy of that saddle from the site that its barrier counts from, by transition-state theory with no tunnelling or recrossing. The prefactors haven't been checked against measurements, and an error of 0.1 eV in a barrier changes a rate 49-fold at 25 °C and 5.6-fold at 400 °C.", "hopping, in the easiest direction": {"prefactor": "6.2e12, 7.8e12, 1.1e13, 1.4e13 (assumed to be kT/h, so these rates may be tenfold off or more)", "r²SCAN+rVV10": "1.5e0, 6.3e2, 6.9e5, 3.6e7", "rev-vdW-DF2": "4.0e2, 5.6e4, 1.7e7, 4.3e8", "PBEsol": "9.4e1, 1.8e4, 7.4e6, 2.3e8", "HSE06": "4.0e-3, 5.6e0, 2.4e4, 2.6e6", "fastest_over_slowest": "1.0e5, 9.9e3, 7.1e2, 1.6e2"}}, "routes_in_r²SCAN+rVV10": {"barrier for hopping, in the easiest direction": "Routes of this height span the whole plane. On the corrected potential one of them has 4 moves, of 1.7, 0.9, 0.9 and 1.7 Å, and advances by (1.8, 3.2) Å. At its highest saddle it is mostly the surface's atoms that move."}, "sites_and_saddles_in_r²SCAN+rVV10": {"lowest site": {"nearest_neighbours_A": "1 Se at 2.54, 1 Pt at 2.61", "height_over_the_clean_slab's_outermost_atom_A": 1.35, "most_displaced_atom_of_the_slab": "Se, by 1.06 Å, with its neighbours 2 Pt at 2.51, 1 Sb at 2.54 Å", "adatom's_Bader_charge_e": 0.63, "adatom's_Hirshfeld_moment_muB": 0.53, "cell's_moment_muB": 1.0, "highest_filled_and_lowest_empty_level_at_the_sampled_k_points_from_the_vacuum_eV": {"r²SCAN+rVV10": [-5.28, -4.74], "HSE06+D3(BJ)": [-5.4, -4.54]}, "atoms_around_the_adatom_A": "Sb 0.00 0.00 0.00; Se 2.08 1.20 -0.81; Pt -0.74 -0.43 -2.46; Se -0.69 -2.64 -1.30; Se -2.63 0.73 -1.30; Pt 3.21 -0.27 -2.50; Pt 1.37 2.91 -2.50; Se 1.24 -1.25 -3.71; Se -0.46 1.71 -3.71; Se 3.15 -2.46 -1.26; Se -0.55 3.96 -1.26"}, "saddle of the hop": {"energy_over_the_lowest_site_eV": 0.747, "place": "0.8 Å from the site above Pt", "nearest_neighbours_A": "1 Se at 2.57, 1 Se at 2.62, 1 Pt at 2.95", "height_over_the_clean_slab's_outermost_atom_A": 1.75, "most_displaced_atom_of_the_slab": "Se, by 0.40 Å", "adatom's_Bader_charge_e": 0.51, "adatom's_Hirshfeld_moment_muB": 0.0, "highest_filled_and_lowest_empty_level_at_the_sampled_k_points_from_the_vacuum_eV": {"HSE06+D3(BJ)": [-4.56, -4.27]}, "adatom's_rough_share_of_the_motion_along_the_path": 0.19, "atoms_around_the_adatom_A": "Sb 0.00 0.00 0.00; Se 1.42 1.53 -1.51; Se -0.70 -1.98 -1.57; Pt -0.73 0.32 -2.84; Se -2.65 1.43 -1.66; Se 3.03 -1.82 -1.68"}}, "clean_surface": {"band_edges_on_a_Γ_centred_3x3_mesh_from_the_vacuum_eV": {"r²SCAN+rVV10": [-5.95, -4.36], "HSE06+D3(BJ)": [-6.08, -4.12]}, "the_same_at_the_k_points_of_the_adatom's_runs,_which_can_miss_the_edges": {"r²SCAN+rVV10": [-5.95, -4.35], "HSE06+D3(BJ)": [-6.08, -4.12]}}, "free_atom": {"moment_muB": {"r²SCAN+rVV10": 3.0, "rev-vdW-DF2": 3.0, "PBEsol": 3.0, "HSE06+D3(BJ)": 3.0}}, "notes_on_the_results": {"doubts": ["In r²SCAN+rVV10 the saddle of the hop has partly filled or nearly touching levels, so the energy and moment there may depend on the cell and the k-mesh, and no polaron was sought."]}, "run_times": ["r²SCAN+rVV10 scan of a sheet's lattice constant in the DFT code (3 atoms): 21 s on 8 vCPUs (AMD EPYC).", "r²SCAN+rVV10 relaxation of a clean slab (48 atoms): 189 s on 16 vCPUs (AMD EPYC).", "search for sites and paths on the learned potential PET-MAD-S v1.6.0 (49 atoms): 68 s on 8 vCPUs (Intel Xeon).", "r²SCAN+rVV10 single points that steer the search in the DFT code, 9 runs (49 atoms): 16 to 27 s each on one H100.", "search for sites and paths on the learned potential PET-OMat-S v1.0.0, corrected to the DFT points so far, 3 runs (49 atoms): 231 to 991 s each on 8 vCPUs (AMD EPYC, Intel Xeon).", "r²SCAN+rVV10 points that settle a minimum, and its search for lower states, in the DFT code (49 atoms): 41 s on one H100.", "r²SCAN+rVV10 points that settle a saddle, and its search for lower states, in the DFT code (49 atoms): 84 s on one H100.", "r²SCAN+rVV10 single point of a clean slab, with the search for lower states, in the DFT code (48 atoms): 529 s on 16 vCPUs (Intel Xeon).", "r²SCAN+rVV10 states of a free atom in the DFT code (1 atoms): 58 s on 8 vCPUs (AMD EPYC).", "r²SCAN+rVV10 single point of a clean slab, for its band edges, in the DFT code (48 atoms): 19 s on 32 vCPUs (Intel Xeon).", "rev-vdW-DF2 scan of a sheet's lattice constant in the DFT code (3 atoms): 20 s on 8 vCPUs (AMD EPYC).", "rev-vdW-DF2 relaxation of a clean slab, 2 runs (48 atoms): 35 to 145 s each on 16 vCPUs (Intel Xeon, Intel Xeon Platinum 8488C).", "rev-vdW-DF2 single point of a clean slab, with the search for lower states, in the DFT code (48 atoms): 95 s on 16 vCPUs (Intel Xeon).", "rev-vdW-DF2 states of a free atom in the DFT code (1 atoms): 35 s on 8 vCPUs (Intel Xeon).", "rev-vdW-DF2 points that settle a minimum, and its search for lower states, in the DFT code (49 atoms): 29 s on one H100.", "rev-vdW-DF2 points that settle a saddle, and its search for lower states, in the DFT code (49 atoms): 33 s on one H100.", "PBEsol scan of a sheet's lattice constant in the DFT code (3 atoms): 13 s on 8 vCPUs (AMD EPYC).", "PBEsol relaxation of a clean slab, 2 runs (48 atoms): 21 to 378 s each on 16 vCPUs (AMD EPYC, Intel Xeon).", "PBEsol single point of a clean slab, with the search for lower states, in the DFT code (48 atoms): 104 s on 16 vCPUs (Intel Xeon).", "PBEsol states of a free atom in the DFT code (1 atoms): 12 s on 8 vCPUs (AMD EPYC).", "PBEsol points that settle a minimum, and its search for lower states, in the DFT code (49 atoms): 37 s on one H100.", "PBEsol points that settle a saddle, and its search for lower states, in the DFT code (49 atoms): 53 s on one H100.", "HSE06+D3(BJ) single point of a clean slab, with the search for lower states, in the DFT code (48 atoms): 36 s on one H100.", "HSE06+D3(BJ) states of a free atom in the DFT code (1 atoms): 36 s on 8 vCPUs (Intel Xeon).", "HSE06+D3(BJ) single point of a clean slab, for its band edges, in the DFT code (48 atoms): 9 s on one H100.", "HSE06+D3(BJ) single points, with the search for lower states, in the DFT code (49 atoms): 82 s on one H100."]}